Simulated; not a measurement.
{"formula": "Al2O3", "crystal": "Al2O3", "space_group": "R-3c", "property": "how much a point defect lowers the lattice thermal conductivity", "of": {"defect": "Ge on Al's site", "site": "12c (0, 0, 0.1482)", "charge": -1, "unpaired_electrons": 0, "guest's_distance_from_that_site_in_r²SCAN_Å": 0.27, "masses_amu": {"Ge": 72.6, "Al": 27.0}, "1e20_per_cm3_as_percent_of_the_atoms": 0.085}, "series": ["Defects on Al's site in Al2O3, at a charge of −1, as scatterers of heat", "Ge on Al's site in Al2O3, at each charge, as a scatterer of heat", "Ge on Al's site in different crystals, at a charge of −1, as a scatterer of heat"], "method": {"programs": "VASP 6.6.1 for the forces, phono3py 4.13 for three-phonon scattering and the Boltzmann equation, FourPhonon 1.3 for four-phonon scattering, and our own scripts for the sum over the three lowest branches, isotope scattering (by Tamura's formula), relaxations, force constants and T-matrix", "steps": ["The defect's spin and starting structure were taken from a separate search of ours in VASP, among several structures. By that search's energies in r²SCAN, set against HSE06's band edges, this is its stable charge for Fermi levels from 5.64 to 7.93 eV above the valence-band top, in a gap of 8.11 eV.", "It was relaxed in r²SCAN in supercells of 80 and 160 sites, and from r²SCAN's structure in HSE06 and in PBEsol in 80, each at that method's own lattice constants, in a uniform background charge. Its distances and stretching constants are given for the large supercell in r²SCAN, and for the small one in the other two.", "In each of those, force constants were calculated for the guest and its first neighbours, and for any far-moved or spin-bearing atoms and their neighbours, by moves of ±0.02 Å, with symmetry used for equivalent atoms. In r²SCAN's small supercell that was done for the nearest 11 atoms, out to about the second neighbours, and every method takes the outer ones' part from there. HSE06 and PBEsol take the change from the small supercell to the large one from r²SCAN. Further out, to about 8 Å, the change in the force constants comes from the defect's strain and the pure crystal's third-order constants.", "Each phonon's rate of scattering is the T-matrix's, which holds to all orders for one defect in an endless crystal (after Mingo and others, 2010). It's averaged over the defect's orientations, multiplied by the concentration, and added to the phonon's other rates. A rate that is given for a frequency is a weighted mean over the phonons within about 12% of it, each scaled to it as the fourth power (or within about 20% and as the square, for the pure crystal's). So near a sharp resonance it can be far from the rate at that very frequency. Mass and bonds interfere, so their separate parts don't add up to the whole. A resonance here is a frequency at which one scattering channel's phase shift rises through an odd multiple of π/2, where that channel scatters as strongly as it can. It may be sharp or very broad, and is counted only if the shift goes on by at least 0.1π before it falls back. The shifts are found with the crystal's spectrum smoothed over about 0.2% of its highest frequency, so a resonance that needs a sharper feature of that spectrum, such as a flat band's edge, isn't counted. In 200 tests on coarser grids of frequencies and wavevectors, 96% gave the same result within 3%. In the others the lowest resonance moved by up to 60%, or was found on only one grid.", "The pure crystal was relaxed in each method, at 0 K and with no thermal expansion. HSE06's was relaxed in r²SCAN with the hybrid's change in the forces and stress added, as found in a supercell of 80 atoms.", "Its harmonic force constants come from moving each atom by ±0.02 Å, in r²SCAN in a supercell of 160 atoms. HSE06's and PBEsol's are those, plus the method's own difference from r²SCAN in 80 atoms. Each supercell has one k-point, away from Γ, and a cutoff of 420 eV. The dipoles' long-range part has VASP's Born charges in PBEsol, and the electronic permittivity in r²SCAN from our DFT code. It's multiplied by 1.01 in HSE06 and 0.92 in PBEsol, as fitted to their distant force constants.", "Its third- and fourth-order constants were fitted to the forces in small, randomly shaken supercells, in r²SCAN and in PBEsol. HSE06 has no fit of its own. It takes r²SCAN's, with the third order multiplied by 0.99, the ratio of the two methods' cubic forces in one shaken supercell.", "The conductivity is the lattice's alone, with three-phonon, four-phonon and natural isotope scattering, and is a mean over directions unless one is named. Relaxation times were summed over a mesh of 2,535 wavevectors, except in the three lowest branches, which our own script summed over 6,000 distinct ones that crowd towards Γ. There the three- and four-phonon rates are interpolated, with the three-phonon ones near Γ calculated on meshes two and four times as fine. For longer waves than were calculated, both are taken to fall as the square of the frequency. What the full solution of the Boltzmann equation adds to the relaxation times' result was taken from a mesh of 441 wavevectors, and the tunnelling between branches was added."], "known_error": "This method missed our pass mark against measurements at 300 K. For 11 impurities that give few free carriers, r²SCAN's added thermal resistivity is typically off by a factor of 1.6, either way, where the mark was 1.5. The worst three are off by 2.5 to 3, and the conductivity itself typically by 22%. Of 21 pairs of their samples that differ clearly, 15 are in the right order. A twelfth impurity gave no result. No oxide is in that check. It's much worse for dopants that give free carriers. For five in Si, 3C-SiC and GaN, the measured added resistivity is typically four times r²SCAN's, and can be far more, probably because the carriers' own scattering is left out. So these values aren't those of a crystal with that many free carriers. The change in the force constants is cut off beyond the nearest atoms, in every method alike. Against r²SCAN's own forces for a frozen sound wave, on ten dopants, that put the bonds' part of the scattering off by about 10% in the middle of the acoustic band, and by a typical factor of 1.5 (2.7 at worst) at the lowest frequencies tested, either way. Against published calculations of 12 defects, r²SCAN's added resistivity is within 40% for nine. For three shallow dopants it's about two to four times smaller than theirs, which we haven't explained."}, "results": {"r²SCAN": {"mean_conductivity_at_300_K_without_free_carriers_W_per_m_K": {"pure": 38.8, "1e17 per cm³": 38.8, "1e18 per cm³": 38.6, "1e19 per cm³": 36.8, "1e20 per cm³": 28.1, "1e21 per cm³": 14.3}, "defects_per_cm3_that_lower_it_by": {"a tenth": 2.2e+19, "half": 4e+20}, "with_1e20_defects_per_cm3": {"fall_at_300_K_percent": 28, "added_thermal_resistivity_at_300_K_m_K_per_kW": 9.8, "conductivity_at_300_K_with_part_of_the_scattering_W_per_m_K": {"the change of mass alone": 33.5, "the change of the bonds alone": 31.4}, "other_conductivities_W_per_m_K": {"across c, at 300 K": {"pure": 38.9, "with_defects": 28.5}, "along c, at 300 K": {"pure": 38.7, "with_defects": 27.3}, "at 200 K": {"pure": 76.0, "with_defects": 45.8}, "at 400 K": {"pure": 26.5, "with_defects": 21.0}, "at 600 K": {"pure": 16.7, "with_defects": 14.4}, "with boundaries that limit free paths to 20 nm, at 300 K": {"pure": 13.3, "with_defects": 10.6}, "with boundaries that limit free paths to 100 nm, at 300 K": {"pure": 22.5, "with_defects": 16.1}, "with boundaries that limit free paths to 1000 nm, at 300 K": {"pure": 32.2, "with_defects": 22.3}}, "below_which_half_of_the_heat_is_carried_by_relaxation_times_at_300_K": {"frequency_THz": {"pure": 5.1}, "free_path_nm": {"pure": 53}}, "mean_scattering_rates_of_phonons_at_300_K_per_ns": {"2 THz": {"by_the_defects": 1.0, "by_their_mass_alone": 0.24, "by_their_bonds_alone": 0.6, "in_the_pure_crystal": 33}, "3 THz": {"by_the_defects": 9.2, "by_their_mass_alone": 1.6, "by_their_bonds_alone": 3.2, "in_the_pure_crystal": 75}, "4 THz": {"by_the_defects": 180, "by_their_mass_alone": 8.0, "by_their_bonds_alone": 12, "in_the_pure_crystal": 130}, "6 THz": {"by_the_defects": 130, "by_their_mass_alone": 140, "by_their_bonds_alone": 140, "in_the_pure_crystal": 260}, "8 THz": {"by_the_defects": 150, "by_their_mass_alone": 88, "by_their_bonds_alone": 160, "in_the_pure_crystal": 360}, "12 THz": {"by_the_defects": 190, "by_their_mass_alone": 39, "by_their_bonds_alone": 180, "in_the_pure_crystal": 350}}}, "lowest_resonance": {"frequency_THz": 4.1}, "the_guest's_neighbours": [{"to": "3 O", "distance_Å": 2.07, "stretching_constant_eV_per_Å2": 3.8}, {"to": "3 O", "distance_Å": 2.29, "stretching_constant_eV_per_Å2": 0.8}], "Al's_neighbours_in_the_pure_crystal": [{"to": "3 O", "distance_Å": 1.85, "stretching_constant_eV_per_Å2": 6.7}, {"to": "3 O", "distance_Å": 1.97, "stretching_constant_eV_per_Å2": 1.5}], "principal_stiffnesses_against_moving_that_atom_alone_eV_per_Å2": {"Ge": [10.0, 14.8, 14.8], "Al in the pure crystal": [20.3, 23.0, 23.0]}}, "HSE06": {"mean_conductivity_at_300_K_without_free_carriers_W_per_m_K": {"pure": 36.7, "1e17 per cm³": 36.7, "1e18 per cm³": 36.5, "1e19 per cm³": 34.8, "1e20 per cm³": 26.8, "1e21 per cm³": 13.8}, "defects_per_cm3_that_lower_it_by": {"a tenth": 2.3e+19, "half": 4.2e+20}, "with_1e20_defects_per_cm3": {"fall_at_300_K_percent": 27, "added_thermal_resistivity_at_300_K_m_K_per_kW": 10, "conductivity_at_300_K_with_part_of_the_scattering_W_per_m_K": {"the change of mass alone": 31.9, "the change of the bonds alone": 29.8}, "other_conductivities_W_per_m_K": {"across c, at 300 K": {"pure": 36.7, "with_defects": 27.2}, "along c, at 300 K": {"pure": 36.6, "with_defects": 26.1}, "at 200 K": {"pure": 71.3, "with_defects": 43.5}, "at 400 K": {"pure": 25.2, "with_defects": 20.1}, "at 600 K": {"pure": 15.9, "with_defects": 13.8}, "with boundaries that limit free paths to 20 nm, at 300 K": {"pure": 12.9, "with_defects": 10.4}, "with boundaries that limit free paths to 100 nm, at 300 K": {"pure": 21.5, "with_defects": 15.6}, "with boundaries that limit free paths to 1000 nm, at 300 K": {"pure": 30.5, "with_defects": 21.4}}, "below_which_half_of_the_heat_is_carried_by_relaxation_times_at_300_K": {"frequency_THz": {"pure": 5.1}, "free_path_nm": {"pure": 51}}, "mean_scattering_rates_of_phonons_at_300_K_per_ns": {"2 THz": {"by_the_defects": 1.1, "by_their_mass_alone": 0.25, "by_their_bonds_alone": 0.66, "in_the_pure_crystal": 35}, "3 THz": {"by_the_defects": 10, "by_their_mass_alone": 1.7, "by_their_bonds_alone": 3.6, "in_the_pure_crystal": 80}, "4 THz": {"by_the_defects": 200, "by_their_mass_alone": 8.5, "by_their_bonds_alone": 14, "in_the_pure_crystal": 140}, "6 THz": {"by_the_defects": 130, "by_their_mass_alone": 140, "by_their_bonds_alone": 150, "in_the_pure_crystal": 280}, "8 THz": {"by_the_defects": 150, "by_their_mass_alone": 84, "by_their_bonds_alone": 160, "in_the_pure_crystal": 380}, "12 THz": {"by_the_defects": 190, "by_their_mass_alone": 38, "by_their_bonds_alone": 190, "in_the_pure_crystal": 380}}}, "lowest_resonance": {"frequency_THz": 4.0}, "the_guest's_neighbours": [{"to": "3 O", "distance_Å": 2.06, "stretching_constant_eV_per_Å2": 4.1}, {"to": "3 O", "distance_Å": 2.29, "stretching_constant_eV_per_Å2": 0.8}], "Al's_neighbours_in_the_pure_crystal": [{"to": "3 O", "distance_Å": 1.85, "stretching_constant_eV_per_Å2": 6.4}, {"to": "3 O", "distance_Å": 1.97, "stretching_constant_eV_per_Å2": 1.4}], "principal_stiffnesses_against_moving_that_atom_alone_eV_per_Å2": {"Ge": [9.9, 14.9, 15.0], "Al in the pure crystal": [19.9, 22.7, 22.7]}}, "PBEsol": {"mean_conductivity_at_300_K_without_free_carriers_W_per_m_K": {"pure": 35.9, "1e17 per cm³": 35.9, "1e18 per cm³": 35.7, "1e19 per cm³": 34.1, "1e20 per cm³": 26.4, "1e21 per cm³": 13.6}, "defects_per_cm3_that_lower_it_by": {"a tenth": 2.3e+19, "half": 4.3e+20}, "with_1e20_defects_per_cm3": {"fall_at_300_K_percent": 27, "added_thermal_resistivity_at_300_K_m_K_per_kW": 10, "conductivity_at_300_K_with_part_of_the_scattering_W_per_m_K": {"the change of mass alone": 31.2, "the change of the bonds alone": 29.3}, "other_conductivities_W_per_m_K": {"across c, at 300 K": {"pure": 36.1, "with_defects": 26.8}, "along c, at 300 K": {"pure": 35.5, "with_defects": 25.4}, "at 200 K": {"pure": 69.5, "with_defects": 42.8}, "at 400 K": {"pure": 24.7, "with_defects": 19.7}, "at 600 K": {"pure": 15.6, "with_defects": 13.5}, "with boundaries that limit free paths to 20 nm, at 300 K": {"pure": 12.7, "with_defects": 10.3}, "with boundaries that limit free paths to 100 nm, at 300 K": {"pure": 21.2, "with_defects": 15.5}, "with boundaries that limit free paths to 1000 nm, at 300 K": {"pure": 29.9, "with_defects": 21.2}}, "below_which_half_of_the_heat_is_carried_by_relaxation_times_at_300_K": {"frequency_THz": {"pure": 5.0}, "free_path_nm": {"pure": 49}}, "mean_scattering_rates_of_phonons_at_300_K_per_ns": {"2 THz": {"by_the_defects": 1.1, "by_their_mass_alone": 0.27, "by_their_bonds_alone": 0.64, "in_the_pure_crystal": 36}, "3 THz": {"by_the_defects": 12, "by_their_mass_alone": 1.9, "by_their_bonds_alone": 3.6, "in_the_pure_crystal": 81}, "4 THz": {"by_the_defects": 200, "by_their_mass_alone": 9.9, "by_their_bonds_alone": 15, "in_the_pure_crystal": 140}, "6 THz": {"by_the_defects": 120, "by_their_mass_alone": 140, "by_their_bonds_alone": 140, "in_the_pure_crystal": 280}, "8 THz": {"by_the_defects": 140, "by_their_mass_alone": 77, "by_their_bonds_alone": 140, "in_the_pure_crystal": 360}, "12 THz": {"by_the_defects": 180, "by_their_mass_alone": 35, "by_their_bonds_alone": 180, "in_the_pure_crystal": 380}}}, "lowest_resonance": {"frequency_THz": 3.9}, "the_guest's_neighbours": [{"to": "3 O", "distance_Å": 2.07, "stretching_constant_eV_per_Å2": 4.7}, {"to": "3 O", "distance_Å": 2.29, "stretching_constant_eV_per_Å2": 1.2}], "Al's_neighbours_in_the_pure_crystal": [{"to": "3 O", "distance_Å": 1.86, "stretching_constant_eV_per_Å2": 6.4}, {"to": "3 O", "distance_Å": 1.97, "stretching_constant_eV_per_Å2": 1.6}], "principal_stiffnesses_against_moving_that_atom_alone_eV_per_Å2": {"Ge": [9.8, 15.0, 15.0], "Al in the pure crystal": [19.0, 21.7, 21.7]}}}, "agreement": "At 300 K, 1e20 of these defects per cm³ lower the mean conductivity by 28% in r²SCAN, 27% in HSE06 and 27% in PBEsol. So the methods agree closely on the added resistivity, whose largest value is 1.02 times the smallest. Beside that of the Al that it replaces, the guest's mean stiffness is 40% lower in r²SCAN, 39% lower in HSE06 and 36% lower in PBEsol. In r²SCAN and PBEsol the changes of mass and of the bonds scatter about equally; in HSE06 the change of the bonds alone scatters more than that of mass. The lowest resonance is at 4.1 THz in r²SCAN, 4.0 THz in HSE06 and 3.9 THz in PBEsol.", "structure": {"host": {"cell_in_Å": {"r²SCAN": {"a": 4.754, "c": 12.98}, "HSE06": {"a": 4.751, "c": 12.973}, "PBEsol": {"a": 4.773, "c": 13.008}}, "sites_in_r²SCAN": [["Al", "12c", 0.0, 0.0, 0.1482], ["O", "18e", 0.3063, 0.0, 0.25]], "starting_structure": "a measured one from the Crystallography Open Database"}, "the_guest's_place_in_r²SCAN_as_fractions_of_the_cell": [0.0, 0.0, 0.127], "nearby_atoms_in_r²SCAN_in_Å_from_the_guest_with_x_along_a_and_y_in_the_plane_of_a_and_b": [["Ge", 0.0, 0.0, 0.0], ["O", 1.1, 1.65, -0.6], ["O", -1.98, 0.12, -0.6], ["O", 0.88, -1.78, -0.6], ["O", 1.54, 0.04, 1.69], ["O", -0.81, 1.31, 1.69], ["O", -0.73, -1.36, 1.69], ["Al", 0.0, 0.0, 2.84], ["Al", -2.39, 1.37, 0.77], ["Al", 0.01, -2.76, 0.77], ["Al", 2.38, 1.39, 0.77], ["Al", -2.42, -1.4, -1.42], ["Al", 0.0, 2.8, -1.42], ["Al", 2.43, -1.4, -1.42], ["O", -1.65, 2.63, -0.56], ["O", 3.1, 0.11, -0.56], ["O", -1.45, -2.75, -0.56]]}, "notes": {"on all the methods": ["These values are for this defect alone, spread at random, with no clusters or precipitates. The higher concentrations may be far more than the crystal can dissolve.", "A charged defect comes with free carriers or with other defects that balance its charge, and their own scattering is left out, as is any heat that carriers conduct. For a shallow dopant, the free carriers can scatter more than the dopant does.", "The charge's pull on the ions is included only within the supercell. In 16 tests in r²SCAN, carrying it on to 11 Å by Coulomb's law typically raised the added resistivity by about 10% (from −4 to +21%), so it's probably a little low here, unless other charges screen that pull. The rates at the lowest frequencies typically rose by half, and at most nearly threefold, while some others fell. In 56 more tests it moved the lowest resonance by over 10% in about a tenth, and at most by a factor of two.", "Spin–orbit coupling is left out.", "In r²SCAN, the added resistivity at 1e20 per cm³ changes by 0.34% without the finest mesh of wavevectors, by relaxation times, and by 0.62% if the second neighbours' own force constants come from the strain alone.", "One of the pure crystal's shear moduli can be found from its long waves in two ways, which elasticity requires to agree. As speeds of sound, they differ by 7% in r²SCAN, probably from errors in the supercell's most distant force constants. ", "The pure crystal's own force constants and scattering rates were calculated once beforehand, in 304 core-hours, which the runs below leave out.", "VASP prints its BRMIX warning once in a charged cell's first, rough run, since that starts from neutral atoms' density. That one is harmless."]}, "run_times": ["r²SCAN relaxation in VASP, 2 runs (80 to 160 atoms): 422 to 499 s each on 16 vCPUs (AMD EPYC, Intel Xeon).", "r²SCAN force constants in VASP, 3 runs (80 to 160 atoms): 801 to 1,874 s each on 16 vCPUs (AMD EPYC, Intel Xeon).", "the change in the force constants, and the supercell's stability, 4 runs: 2 s each on 4 vCPUs (AMD EPYC).", "the T-matrix, and the Boltzmann equation in phono3py, 3 runs: 200 to 248 s each on 16 vCPUs (AMD EPYC, Intel Xeon).", "the scattering's phase shifts, for any resonances, 3 runs: 72 to 81 s each on 16 vCPUs (AMD EPYC).", "HSE06 relaxation in VASP (80 atoms): 449 s on 16 vCPUs (Intel Xeon).", "HSE06 force constants in VASP (80 atoms): 2,408 s on 16 vCPUs (AMD EPYC).", "PBEsol relaxation in VASP (80 atoms): 99 s on 16 vCPUs (Intel Xeon).", "PBEsol force constants in VASP (80 atoms): 268 s on 16 vCPUs (Intel Xeon)."]}